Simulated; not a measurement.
{"material": "In(101) on B-ended ScB₂(0001) (aluminium diboride structure)", "family": "metal films on borides", "design": {"metal": "In(101)", "substrate": "ScB2(0001):B"}, "interface": "In(101) on B-ended ScB₂(0001) (aluminium diboride structure)", "metal_structure": "body-centred tetragonal", "model": "A clean film on a clean face, at 0 K. It is strained to a common cell with at least six of its atoms to a layer, and never to a smaller one or a multiple of that, even where the two lattices match, so it usually meets the face at many different sites. The work of adhesion is the work to part them, or twice the metal's surface energy if that is less. The contact angle follows from it by the Young–Dupré equation.", "method": "r²SCAN+rVV10 with PAW at 450 eV, in the DFT code. The learned potential PET-MAD searched for the face's reconstruction and the film's placing, and DFT relaxed the lowest that it found, with the ceramic's lower half held and the film's outer layers rigid. There is no dipole correction. Each material's crystal and surface energy, and an insulator's band edges, were calculated once beforehand, and aren't among this design's timed runs.", "check_against_measurements": {"summary": "The work of adhesion was compared with published wetting, mostly read at second hand (Samsonov 1973, Passerone 2006 and 2007, and others). Nearly all is of liquid drops, whose works were divided by 0.78, the median ratio of the liquids' measured tensions to the calculated surface energies. On 18 pairs, changes were 1.21 J/m² off, against 1.36 for predicting none. All 18 were calculated to wet fully, though 13 were measured at over 90°, perhaps on oxidised faces. Each value is then twice the metal's surface energy, whatever the substrate. With one disputed pair, Cu on TiB₂, the method is no better than predicting no change. The height is unchecked. Those pairs are all on TiB₂, ZrB₂ and HfB₂, so the other borides are unchecked, as are films of Sb, Bi and compounds.", "properties": {"work of adhesion": {"bar": "missed, with an error in a change of 1.21 J/m² where at most 0.45 was allowed, and 55% of signs right where 80% were needed", "least_change_taken_as_resolved": "1.3 J/m²"}}}, "warnings": ["This face's ending names its highest atoms, or an ionic crystal's highest cation, which needn't make up its whole outer plane."], "work_of_adhesion_J_per_m2": 1.03, "work_to_part_J_per_m2": 2.46, "work_to_part_before_sides_relax_J_per_m2": 2.65, "work_to_part_by_PET_MAD_J_per_m2": 1.95, "given_back_as_sides_relax_J_per_m2": {"film": 0.13, "ceramic": 0.07}, "contact_angle_degrees": 0, "metal_surface_energy_J_per_m2": 0.52, "ceramic_surface_energy_mean_of_both_faces_J_per_m2": 3.67, "first_layer_above_highest_ceramic_atom_angstrom": 2.17, "first_layer_to_nearest_ceramic_atom": {"In–B": {"least_angstrom": 2.35, "mean_angstrom": 2.42, "film_atoms": 8, "film_atoms_near_the_least": 8, "near_means_within_angstrom": 0.35}, "In–Sc": {"least_angstrom": 3.55, "mean_angstrom": 4.03, "film_atoms": 8, "film_atoms_near_the_least": 2, "near_means_within_angstrom": 0.35}}, "in_the_top_angstrom_of_a_cell_of_the_bare_face": "2 B", "area_angstrom2": 76.8, "film_principal_strains": [0.0497, -0.037], "angle_as_laid_between_film_shortest_in_plane_bond_and_face_shortest_repeat_degrees": 19.1, "k_mesh": [3, 3, 1], "crystals": ["ScB₂ is indexed in P6/mmm, with a = 3.139 Å, c = 3.518 Å, as DFT relaxed it. It started from the Crystallography Open Database's entry 1510831, which PET-MAD relaxed first."], "structure_relaxed_by_PET_MAD": {"cell_angstrom": [[6.279, 5.438, 0.0], [-4.709, 8.156, 0.0], [0.0, 0.0, 30.216]], "elements": ["B", "B", "B", "B", "B", "B", "B", "B", "B", "B", "B", "B", "B", "B", "B", "B", "B", "B", "Sc", "Sc", "Sc", "Sc", "Sc", "Sc", "Sc", "Sc", "Sc", "B", "B", "B", "B", "B", "B", "B", "B", "B", "B", "B", "B", "B", "B", "B", "B", "B", "B", "Sc", "Sc", "Sc", "Sc", "Sc", "Sc", "Sc", "Sc", "Sc", "B", "B", "B", "B", "B", "B", "B", "B", "B", "B", "B", "B", "B", "B", "B", "B", "B", "B", "Sc", "Sc", "Sc", "Sc", "Sc", "Sc", "Sc", "Sc", "Sc", "In", "In", "In", "In", "In", "In", "In", "In", "In", "In", "In", "In", "In", "In", "In", "In", "In", "In", "In", "In", "In", "In", "In", "In", "In", "In", "In", "In", "In", "In", "In", "In"], "positions_angstrom": [[3.14, 9.071, 14.256], [-1.562, 6.336, 14.261], [0.013, 9.063, 14.297], [4.712, 6.355, 14.272], [-0.005, 3.62, 14.237], [1.559, 6.349, 14.288], [1.568, 11.767, 14.291], [-3.118, 9.07, 14.284], [3.141, 3.612, 14.261], [-1.574, 4.534, 14.288], [0.004, 7.253, 14.263], [1.574, 9.96, 14.239], [0.001, 1.832, 14.272], [1.559, 4.522, 14.278], [3.14, 7.262, 14.298], [-3.126, 7.243, 14.29], [-1.555, 9.976, 14.247], [4.701, 4.519, 14.262], [3.129, 10.877, 12.561], [-1.566, 8.152, 12.576], [-0.006, 10.876, 12.556], [4.715, 8.158, 12.561], [0.001, 5.441, 12.571], [1.582, 8.157, 12.562], [6.281, 5.433, 12.563], [1.572, 2.717, 12.563], [3.137, 5.448, 12.56], [3.142, 9.061, 10.765], [-1.568, 6.342, 10.767], [0.001, 9.059, 10.767], [4.712, 6.342, 10.762], [0.003, 3.624, 10.766], [1.571, 6.341, 10.763], [1.57, 11.78, 10.764], [-3.137, 9.06, 10.765], [3.141, 3.623, 10.763], [-1.568, 4.53, 10.768], [0.001, 7.248, 10.768], [1.57, 9.967, 10.764], [0.002, 1.811, 10.766], [1.57, 4.529, 10.765], [3.142, 7.249, 10.764], [-3.138, 7.249, 10.764], [-1.57, 9.966, 10.767], [4.709, 4.53, 10.761], [-3.139, 5.438, 9.002], [-1.57, 8.156, 9.002], [-0.0, 10.875, 9.002], [-1.57, 2.719, 9.002], [-0.0, 5.438, 9.002], [1.57, 8.156, 9.002], [0.0, 0.0, 9.002], [1.57, 2.719, 9.002], [3.139, 5.438, 9.002], [3.14, 9.063, 7.219], [-1.569, 6.344, 7.219], [0.0, 9.063, 7.219], [4.709, 6.344, 7.219], [0.0, 3.625, 7.219], [1.57, 6.344, 7.219], [1.57, 11.782, 7.219], [-3.139, 9.063, 7.219], [3.14, 3.625, 7.219], [-1.57, 4.531, 7.218], [-0.001, 7.25, 7.218], [1.569, 9.969, 7.218], [-0.001, 1.812, 7.218], [1.569, 4.531, 7.218], [3.139, 7.25, 7.218], [-3.14, 7.25, 7.218], [-1.57, 9.969, 7.218], [4.708, 4.531, 7.218], [3.139, 10.875, 5.5], [-1.57, 8.156, 5.5], [-0.0, 10.875, 5.5], [4.709, 8.156, 5.5], [-0.0, 5.437, 5.5], [1.57, 8.156, 5.5], [1.57, 13.594, 5.5], [1.57, 2.718, 5.5], [3.139, 5.437, 5.5], [3.524, 8.462, 16.579], [4.084, 11.61, 16.549], [1.608, 13.722, 16.093], [6.858, 12.84, 16.566], [4.396, 15.34, 16.569], [1.792, 17.359, 16.549], [1.098, 10.537, 16.534], [4.66, 18.885, 16.124], [1.375, 9.666, 19.472], [1.786, 13.116, 19.079], [-0.662, 15.414, 19.345], [4.743, 13.977, 19.314], [2.312, 16.422, 19.372], [4.355, 10.648, 19.446], [5.187, 17.557, 18.976], [2.651, 19.785, 19.342], [2.056, 7.877, 22.017], [2.448, 11.276, 22.017], [-0.103, 13.655, 22.017], [5.391, 12.295, 22.017], [2.841, 14.674, 22.017], [0.29, 17.053, 22.017], [5.784, 15.694, 22.017], [3.233, 18.073, 22.017], [3.098, 9.537, 24.716], [3.49, 12.936, 24.716], [0.939, 15.314, 24.716], [6.433, 13.955, 24.716], [3.883, 16.334, 24.716], [1.332, 18.713, 24.716], [0.547, 11.916, 24.716], [4.275, 19.733, 24.716]]}, "structure_relaxed_by_DFT": {"cell_angstrom": [[6.279, 5.438, 0.0], [-4.709, 8.156, 0.0], [0.0, 0.0, 30.216]], "elements": ["B", "B", "B", "B", "B", "B", "B", "B", "B", "B", "B", "B", "B", "B", "B", "B", "B", "B", "Sc", "Sc", "Sc", "Sc", "Sc", "Sc", "Sc", "Sc", "Sc", "B", "B", "B", "B", "B", "B", "B", "B", "B", "B", "B", "B", "B", "B", "B", "B", "B", "B", "Sc", "Sc", "Sc", "Sc", "Sc", "Sc", "Sc", "Sc", "Sc", "B", "B", "B", "B", "B", "B", "B", "B", "B", "B", "B", "B", "B", "B", "B", "B", "B", "B", "Sc", "Sc", "Sc", "Sc", "Sc", "Sc", "Sc", "Sc", "Sc", "In", "In", "In", "In", "In", "In", "In", "In", "In", "In", "In", "In", "In", "In", "In", "In", "In", "In", "In", "In", "In", "In", "In", "In", "In", "In", "In", "In", "In", "In", "In", "In"], "positions_angstrom": [[3.141, 9.06, 14.188], [-1.568, 6.325, 14.174], [0.01, 9.05, 14.212], [4.711, 6.343, 14.211], [-0.006, 3.617, 14.175], [1.563, 6.331, 14.206], [1.564, 11.765, 14.217], [-3.129, 9.058, 14.212], [3.136, 3.606, 14.184], [-1.575, 4.529, 14.202], [0.01, 7.246, 14.186], [1.566, 9.952, 14.162], [0.002, 1.814, 14.206], [1.561, 4.515, 14.202], [3.142, 7.244, 14.215], [-3.132, 7.242, 14.208], [-1.561, 9.96, 14.19], [4.703, 4.513, 14.202], [3.124, 10.869, 12.529], [-1.567, 8.144, 12.547], [-0.009, 10.872, 12.524], [4.716, 8.146, 12.532], [0.0, 5.432, 12.537], [1.584, 8.149, 12.531], [6.275, 5.428, 12.516], [1.568, 2.709, 12.535], [3.143, 5.436, 12.516], [3.139, 9.06, 10.751], [-1.57, 6.342, 10.751], [-0.002, 9.059, 10.754], [4.709, 6.341, 10.75], [-0.001, 3.622, 10.75], [1.57, 6.341, 10.752], [1.568, 11.78, 10.75], [-3.141, 9.059, 10.752], [3.137, 3.621, 10.751], [-1.569, 4.528, 10.753], [-0.0, 7.246, 10.752], [1.569, 9.965, 10.752], [0.002, 1.81, 10.75], [1.57, 4.527, 10.751], [3.141, 7.247, 10.748], [-3.139, 7.248, 10.752], [-1.569, 9.964, 10.752], [4.709, 4.529, 10.75], [-3.139, 5.438, 9.002], [-1.57, 8.156, 9.002], [0.0, 10.875, 9.002], [-1.57, 2.719, 9.002], [0.0, 5.438, 9.002], [1.57, 8.156, 9.002], [0.0, 0.0, 9.002], [1.57, 2.719, 9.002], [3.139, 5.438, 9.002], [3.14, 9.063, 7.219], [-1.569, 6.344, 7.219], [0.0, 9.063, 7.219], [4.709, 6.344, 7.219], [0.0, 3.625, 7.219], [1.57, 6.344, 7.219], [1.57, 11.782, 7.219], [-3.139, 9.063, 7.219], [3.14, 3.625, 7.219], [-1.57, 4.531, 7.218], [-0.001, 7.25, 7.218], [1.569, 9.969, 7.218], [-0.001, 1.812, 7.218], [1.569, 4.531, 7.218], [3.139, 7.25, 7.218], [-3.14, 7.25, 7.218], [-1.57, 9.969, 7.218], [4.708, 4.531, 7.218], [3.139, 10.875, 5.5], [-1.57, 8.156, 5.5], [0.0, 10.875, 5.5], [4.709, 8.156, 5.5], [0.0, 5.437, 5.5], [1.57, 8.156, 5.5], [1.57, 13.594, 5.5], [1.57, 2.718, 5.5], [3.139, 5.437, 5.5], [3.542, 8.393, 16.492], [4.086, 11.554, 16.449], [1.614, 13.705, 16.068], [6.871, 12.769, 16.512], [4.383, 15.322, 16.536], [1.825, 17.274, 16.505], [1.094, 10.48, 16.446], [4.661, 18.828, 16.091], [1.344, 9.712, 19.424], [1.778, 13.238, 19.126], [-0.674, 15.505, 19.34], [4.783, 13.943, 19.263], [2.355, 16.438, 19.371], [4.308, 10.692, 19.396], [5.199, 17.583, 18.973], [2.644, 19.778, 19.344], [2.05, 7.898, 22.036], [2.442, 11.297, 22.036], [-0.108, 13.676, 22.036], [5.386, 12.316, 22.036], [2.835, 14.696, 22.036], [0.284, 17.074, 22.036], [5.778, 15.715, 22.036], [3.227, 18.094, 22.036], [3.092, 9.558, 24.735], [3.484, 12.957, 24.735], [0.934, 15.336, 24.735], [6.428, 13.976, 24.735], [3.877, 16.355, 24.735], [1.326, 18.734, 24.735], [0.541, 11.937, 24.735], [4.269, 19.754, 24.735]]}, "work_of_adhesion_is_capped": "The calculated work to part is larger than the metal's own work of cohesion, so the work of adhesion is the latter. The work to part is the interface's, and a margin of under about 0.1 J/m² doesn't settle which would break first.", "run_times": ["search of a film's placings with PET-MAD (113 atoms): 70 s on 16 vCPUs (AMD EPYC).", "r²SCAN+rVV10 relaxation of a slab, 5 runs (32 to 113 atoms): 27 to 215 s each on 16 vCPUs (AMD EPYC, Intel Xeon)."]}